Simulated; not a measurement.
{"material": "amorphous Al₆₉La₃₁ oxide", "nominal_atomic_percent": {"Al": 27.6, "La": 12.4, "O": 60.0}, "how_its_cells_were_made": "The learned potential PET-MAD-S 1.6 cooled 6 melts of about 100 atoms (starting temperature 3400 to 3900 K) at 74 to 85 K/ps, with its pressure corrected to DFT's, to 45% of their starting temperature, and then to 300 K in a few ps. VASP, in r²SCAN+rVV10 without spin, then relaxed each glass's atoms and volume at 0 K. Springs kept the hot anions from pairing. So fast a quench leaves more disorder than a real glass has, and the composition may really crystallise or unmix.", "cell": "Number 1 of 6. One cell's values scatter about the glass's.", "atoms_in_the_cell": {"Al": 28, "La": 12, "O": 60}, "structure": {"method": "A learned potential's quench, last relaxed in r²SCAN+rVV10 by our DFT code.", "cubic_cell_side_angstrom": 10.863, "positions_angstrom": {"Al": [[4.59, 10.67, 8.87], [10.71, 10.1, 8.12], [3.77, 10.13, 1.17], [3.93, 4.17, 2.03], [1.85, 6.49, 10.39], [3.72, 4.15, 5.37], [6.55, 5.33, 4.73], [9.61, 2.18, 8.34], [6.44, 8.77, 10.38], [7.75, 9.48, 7.26], [7.47, 2.01, 6.48], [3.85, 4.78, 8.69], [6.36, 8.09, 3.17], [7.35, 0.4, 9.38], [8.17, 10.35, 1.53], [4.74, 1.53, 6.19], [5.03, 2.76, 10.2], [4.14, 7.41, 1.48], [2.28, 8.94, 3.83], [3.49, 7.77, 9.05], [10.18, 4.71, 9.54], [10.65, 5.49, 1.56], [4.53, 10.43, 3.93], [2.15, 6.02, 3.62], [8.14, 7.24, 5.83], [1.73, 0.18, 10.48], [0.43, 10.41, 2.18], [1.95, 3.36, 10.7]], "La": [[9.63, 7.85, 3.34], [0.72, 7.09, 6.8], [9.63, 8.07, 10.35], [9.81, 2.29, 0.89], [6.35, 2.1, 3.29], [7.25, 5.27, 1.15], [9.62, 3.99, 4.75], [1.93, 2.29, 7.5], [7.26, 5.39, 8.37], [10.13, 0.28, 5.18], [4.7, 7.75, 6.24], [2.1, 2.1, 3.58]], "O": [[5.94, 2.79, 6.21], [0.29, 4.36, 0.17], [7.0, 7.79, 7.11], [2.47, 3.33, 1.54], [5.27, 3.54, 0.99], [7.68, 5.41, 6.08], [8.48, 3.1, 7.38], [10.86, 1.08, 2.86], [4.03, 0.87, 7.6], [5.81, 1.24, 9.76], [4.35, 3.5, 3.6], [3.39, 7.3, 10.75], [8.57, 4.36, 10.22], [0.59, 9.34, 3.56], [0.49, 9.32, 6.69], [7.21, 7.2, 10.22], [4.92, 5.53, 5.32], [9.8, 4.07, 2.4], [9.12, 9.35, 8.39], [3.16, 4.31, 7.15], [7.2, 7.01, 4.29], [9.95, 6.23, 8.68], [10.85, 3.44, 8.54], [5.5, 0.55, 4.97], [4.41, 6.46, 8.29], [3.31, 2.34, 5.57], [7.6, 9.16, 2.64], [6.25, 9.76, 8.86], [5.46, 4.19, 9.23], [3.92, 9.11, 8.08], [2.86, 10.45, 4.46], [8.79, 1.41, 9.69], [8.34, 1.86, 4.93], [5.16, 8.82, 4.17], [4.57, 0.35, 2.36], [5.74, 6.88, 2.06], [7.96, 1.17, 1.85], [2.42, 7.43, 4.75], [8.55, 9.1, 5.64], [5.11, 8.97, 0.65], [7.2, 4.31, 3.49], [1.04, 1.79, 10.48], [0.51, 6.16, 3.05], [7.53, 0.45, 7.39], [3.2, 8.69, 2.31], [1.78, 7.33, 8.83], [9.87, 9.77, 1.42], [3.34, 2.72, 9.67], [1.92, 10.66, 1.34], [3.34, 5.88, 2.25], [0.41, 2.35, 5.31], [2.5, 4.94, 9.91], [0.64, 9.97, 9.65], [2.16, 4.6, 4.6], [0.54, 6.87, 0.53], [9.12, 6.54, 1.51], [9.79, 6.65, 5.4], [7.69, 9.98, 10.77], [10.57, 0.9, 7.55], [3.46, 10.67, 10.29]]}}, "density": {"method": "The volume that VASP's r²SCAN+rVV10 gave after the learned potential's quench.", "known_error": "It was 4% from the measured density (root mean square) in 45 oxide glasses and dense films.", "g_per_cm3": 4.38}, "thermal_conductivity": {"method": "Calculated by the harmonic theory of Allen and Feldman, in r²SCAN+rVV10 without spin, by our plane-wave PAW DFT code. That relaxed the cell's atoms again at its volume, to 0.003 eV/Å, and found its force constants by perturbation theory, at 500 eV and Γ. They were interpolated to 4×4×4 wavevectors, with the long-ranged forces of the Born charges. A mode's diffusivity sums its couplings to the others by the heat flux, and we gave that sum's delta function a Gaussian's standard deviation of 1.3 meV, which is four spacings of the lower half of the modes. The modes have Bose–Einstein statistics, and the structure is frozen at every temperature. Anharmonicity, the long free paths of sound waves, any electrons' heat and a film's interfaces are left out.", "known_error": "It usually reads low, and it failed its check on films. For about 55 bulk oxide glasses at room temperature, it gave a median 0.8 of the measured value, and 0.65 to 1.1 for eight in ten. About a quarter of those were measured as diffusivities, which we multiplied by our own heat capacities. For 19 oxide and nitride films the median was 0.8 too, but that range was 0.5 to 1.6, and it predicted the changes between one laboratory's films no better than assuming none. In–Zn and In–Ga–Zn oxides read 0.45 to 0.75, and no oxide of Hf or Zr could be checked. Other temperatures are nearly unchecked, and the cold values can be much lower still, as Si₃N₄'s was at 100 K.", "at_300_k_w_per_m_k": 0.943, "along_x_y_and_z_at_300_k_w_per_m_k": [0.93, 0.921, 0.977], "by_temperature_w_per_m_k": {"100 K": 0.427, "150 K": 0.62, "200 K": 0.763, "250 K": 0.867, "300 K": 0.943, "400 K": 1.04, "500 K": 1.09, "600 K": 1.13}}, "dielectric_response": {"method": "Perturbation theory in r²SCAN+rVV10 by our DFT code, on a shifted 2×2×2 mesh, with the ions' part from the harmonic modes at Γ. One soft mode can dominate that part in a cell.", "known_error": "These weren't themselves checked against measurements. In 356 oxide cells both constants were a median 2% above those of a method in VASP, whose static constant erred by about 25% against measured oxides. That one was 1.6 to 1.8 times too high for five of nine films with much La or Zr, and only 0.4 to 0.6 of the four highest measured constants, those of Nb₂O₅, SrTa₂O₆, LaLuO₃ and a bismuth borate.", "electronic_dielectric_constant": 3.3, "static_dielectric_constant": 16.7, "mean_born_charges_e": {"Al": 2.71, "La": 3.98, "O": -2.06}}, "run_times": ["r²SCAN+rVV10 relaxation, perturbation theory with a field and Allen–Feldman sums in our DFT code (100 atoms): 450 s on 16 vCPUs (AMD EPYC)."]}